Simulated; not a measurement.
{"formula": "CoTe2O5", "space_group": "Pbcn", "property": "band gap and magnetic moments under pressure", "method": {"name": "r²SCAN+U (U = 2.3 eV on Co), from cells of slightly less and more volume with the shape and atoms relaxed, at 0 K", "program": "dft", "known_error": "In our tests of r²SCAN on nine mostly stiff crystals without moments, the gap's dE/d ln V was on average 1.0 eV from the measured one and its dE/dP 7 meV per GPa, though a soft crystal's error per GPa can be many times that, and those tests say nothing of a magnet's slopes."}, "notes": ["The slopes leave out spin–orbit coupling, which can change them.", "The remaining notes are on the crystal's structure and ground state.", "In our tests on oxides, the gap in r²SCAN with a U missed measured ones by 0.5 eV on average, and was about as often too wide as too narrow.", "r²SCAN+U can choose the wrong magnetic order, or give one to a crystal that really has none."], "caution": "The crystal's structure or ground state is in some doubt; see the notes after the results.", "values": {"gap_slope_with_pressure_meV_per_GPa": -15.8, "gap_slope_with_log_volume_eV": 1.08, "least_direct_gap_slope_with_log_volume_eV": 1.08, "log_moment_slope_with_log_volume": 0.03, "hydrostatic_bulk_modulus_GPa": 68.7}, "structure": {"cell": {"a": 7.347, "b": 10.709, "c": 5.977}, "sites": [["Co", "4c", 0, 0.0613, 0.25], ["Te", "8d", 0.1338, 0.3467, 0.4899], ["O", "4c", 0, 0.4403, 0.25], ["O", "8d", 0.152, 0.0628, 0.9494], ["O", "8d", 0.1899, 0.2089, 0.3077]], "relaxed_in": "r²SCAN+U (U = 2.3 eV on Co)", "starting_structure": "a calculated one from the Materials Project"}, "ground_state": {"method": "r²SCAN+U", "program": "dft", "energy_above_hull_meV_per_atom": 25, "band_gap_eV": 2.53, "band_gap_with_spin_orbit_eV": 2.49, "magnetic_order": "antiferromagnetic"}, "notes_on_the_results": {"notes": ["With 2% less and more volume (steps of 0.02 in ln V), and the shape and atoms relaxed, in the same magnetic order, the pressure changes by +1.44 and −1.31 GPa, which is a bulk modulus of 68.7 GPa. Each 1% of volume changes a by 0.32%, b by 0.35% and c by 0.33%.", "The r²SCAN+U gap changes by −22 meV when squeezed and by +22 meV when stretched, so dE/d ln V is 1.08 eV and dE/dP is −15.8 meV per GPa.", "The gap stays direct, so the least direct gap has nearly the same slope.", "The integral of the spin density's size, which is 0.37 μB per atom, changes by −0.06% when squeezed and by +0.06% when stretched, so d ln m/d ln V is 0.03.", "The remaining notes are on the crystal's structure and ground state.", "Another structure of this formula, one from the Materials Project in space group Pnma, lies 10 meV per atom below the crystal."]}, "run_times": {"this_property": ["r²SCAN+U relaxation in a fixed cell, 6 runs (32 atoms, 80 k-points, spin-polarised): from 1.9 min (4 steps) to 8.4 min (6 steps) on 16 vCPUs, summing to 29 min.", "r²SCAN+U single point with band energies, 3 runs (32 atoms, 80 k-points, spin-polarised): from 2.0 min (bands at 52 k-points) to 2.5 min (bands at 33 k-points) on 16 vCPUs (Intel Xeon), summing to 6.7 min.", "Together these used 9.6 vCPU-hours."]}}